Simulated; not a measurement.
{"formula": "Mo5Ge3", "space_group": "P6_3/mcm", "property": "relaxed structure and ground state", "method": {"name": "r²SCAN", "program": "ABINIT 10.8.3", "in_general": "The crystal is relaxed with density functional theory in ABINIT, a plane-wave PAW code, using r²SCAN, a meta-GGA functional, with spin. DFT starts from a learned potential's guess (PET-MAD or PET-OMat) where that lies near the starting structure, and from the starting structure too where the guess goes far. A few collinear magnetic orders are tried wherever a moment survives, and the relaxation keeps the starting symmetry unless such an order lowers it. All this is at 0 K, for perfectly ordered crystals, without zero-point energy, spin–orbit coupling, a Hubbard U or long-range dispersion forces. ABINIT's PAW files are the JTH set, which was made with PBE."}, "structure": {"cell": {"a": 7.427, "c": 5.122}, "sites": [["Mo", "4d", "1/3", "2/3", 0], ["Mo", "6g", 0.2315, 0, 0.25], ["Ge", "6g", 0.6058, 0, 0.25]], "relaxed_in": "r²SCAN", "starting_structure": "a calculated one from the Materials Project", "before_relaxation": {"space_group": "P6_3/mcm", "cell": {"a": 7.478, "c": 5.129}, "sites": [["Mo", "4d", "1/3", "2/3", 0], ["Mo", "6g", 0.2328, 0, 0.25], ["Ge", "6g", 0.6074, 0, 0.25]]}}, "values": {"volume_Å3_per_atom": 15.29, "density_g_per_cm3": 9.47, "formation_energy_eV_per_atom": 0.012, "band_gap_eV": 0.0, "magnetic_order": "ferromagnetic", "net_spin_moment_μB_per_formula_unit": 0.75, "largest_atomic_spin_moment_μB": 0.17}, "notes_on_the_results": {"notes": ["Relaxed Mo₅Ge₃: space group P6_3/mcm, 16 atoms in the primitive cell, 15.29 Å³ per atom, 9.47 g/cm³", "Neighbours: Mo1 has 8 Mo (2 at 2.56 and 6 at 3.20 Å) and 6 Ge at 2.62 Å. Mo2 has 5 Ge (2 at 2.55, 1 at 2.78 and 2 at 2.83 Å) and 10 Mo (2 at 2.98, 4 at 3.08 and 4 at 3.20 Å). Ge has 9 Mo at 2.55 to 2.83 Å and 2 Ge at 3.01 Å.", "Formation energy: 0.012 eV per atom, from bcc Mo (space group Im-3m) and Ge (space group Fd-3m).", "Magnetism: undecided, since the lowest states are too close to rank with confidence. One has opposed spins and no net moment, and the results here are for another, which is ferromagnetic, with a net moment of 0.75 μB per formula unit (μ₀M = 0.071 T). The moments within atomic spheres, whose radii are about 0.4 of each atom's shortest bond and so grow with it, are Mo1 0.05, Mo2 0.17 μB. DFT often gives a metal weak moments that the real one lacks, so these may not be real.", "No state is clearly lower than this one, of those found from 11 collinear starts. With the full k-points, and relaxed only where that promised a gain, the best other state, in which the share of Mo2–Mo2 pairs that are opposed is 2/3 at 4.74 Å and 2/3 at 6.93 Å, lies 0.1 meV per magnetic atom lower. That is within these runs' error, and here parallel spins are shown. The atoms that count as magnetic here are 3/5 of the Mo.", "Band gap (r²SCAN): none, so it is a metal. The density of states at the Fermi level, averaged over about 0.1 eV, is 0.90 per eV per atom. Its spin polarisation is 24%, in favour of the majority spin."]}, "run_times": {"this_calculation": ["The learned potential PET-MAD, first guess at the structure, which DFT may not use (16 atoms): 16 s on 4 vCPUs (Intel Xeon).", "ABINIT, r²SCAN single point, 28 runs: from 4.9 min (16 atoms, 150 k-points, light settings) to 6.9 h (32 atoms, 144 k-points, spin-polarised) on 16 vCPUs, summing to 26 h.", "The learned potential PET-OMat, finite-difference Hessian to precondition DFT's relaxation, 3 runs (16 atoms): 8 to 10 s each on 4 vCPUs (Intel Xeon), summing to 28 s.", "ABINIT, r²SCAN relaxation, 3 runs (16 atoms, 2 steps): from 8.4 min (96 k-points) to 38 min (216 k-points, spin-polarised) on 16 vCPUs, summing to 59 min.", "ABINIT, r²SCAN single point with band energies (16 atoms, 288 k-points, bands at 68 k-points, spin-polarised): 39 min on 16 vCPUs (Intel Xeon).", "Together these used 434 vCPU-hours."]}}